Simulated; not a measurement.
{"formula": "CuAlCl5", "space_group": "C2/c", "property": "magnetic ground state among collinear orders", "method": {"name": "r²SCAN+rVV10", "program": "dft", "known_error": "On insulators without a U in our tests, it told rightly whether a magnet has a net moment or is an antiferromagnet in 124 of 135, missed measured ordered moments by 0.4 μB on average, and gave an order to 9 of 22 that really have none. Its competing phases and elements may have used any of our builds. Put on one zero, their energies agreed within 0.13 meV per atom in nine of ten, but about one magnetic run in fifty ended in another state."}, "notes": ["The moments are spins alone, and a site's is that within a sphere whose radius is about 0.4 of its atom's shortest bond.", "A label such as Cl3 counts that element's sites, in the structure's order.", "Without a U, the gap in r²SCAN+rVV10 of a compound with moments on an open d shell can be several times too narrow."], "caution": "Some of these results are doubtful; see the notes after them.", "structure": {"cell": {"a": 8.866, "b": 10.078, "c": 8.743, "beta": 119.27}, "sites": [["Cu", "4a", 0, 0, 0], ["Al", "4e", 0, 0.3873, 0.25], ["Cl", "4e", 0, 0.9303, 0.25], ["Cl", "8f", 0.0205, 0.2735, 0.4623], ["Cl", "8f", 0.2052, 0.4629, 0.8435]], "relaxed_in": "r²SCAN+rVV10", "starting_structure": "a calculated one from the Alexandria database"}, "values": {"magnetic_order": "antiferromagnetic", "kind_of_order_is_decided_in_this_method": true, "net_moment_μB_per_formula_unit": 0.0, "site_moments_μB": {"Cu": [0.51, -0.51], "Cl3": [0.05, -0.05]}, "list_of_orders": [{"order": "the ground state's order (spins opposed in all of the Cu–Cu pairs at 4.35 Å, all at 6.72 Å and none at 6.73 Å)", "energy_meV_per_magnetic_atom": -51}, {"order": "spins opposed in all of the Cu–Cu pairs at 4.35 Å, none at 6.72 Å and all at 6.73 Å", "energy_meV_per_magnetic_atom": -51}, {"order": "spins opposed in half of the Cu–Cu pairs at 4.35 Å, none at 6.72 Å and half at 6.73 Å", "energy_meV_per_magnetic_atom": -28}, {"order": "spins opposed in half of the Cu–Cu pairs at 4.35 Å, all at 6.72 Å and half at 6.73 Å", "energy_meV_per_magnetic_atom": -28}, {"order": "parallel spins", "energy_meV_per_magnetic_atom": 0}]}, "ground_state": {"method": "r²SCAN+rVV10", "program": "dft", "energy_above_hull_meV_per_atom": 89}, "notes_on_the_results": {"notes": ["By their coarse meshes of k-points, the list's energies can be several meV off.", "The crystal's strongest bonds, judged by their lengths, formed layers before its relaxation, and now form a three-dimensional network.", "Spins are opposed in all of the Cu–Cu pairs at 4.37 Å. The spins form alternating (1 0 −1) layers, 3.8 Å apart. The pairs that Cl bridges at over 140° are Cu–Cl–Cu at 4.37 Å (144°), all opposed.", "This is the lowest state found from 12 collinear starts. The list's distances and energies, per Cu, are from rougher runs with fewer k-points, on the structure relaxed from parallel spins. With the two compared states relaxed and with the full k-points, this state lies 57 meV per Cu below parallel spins. The list leaves out further states, from +0.3 up."]}}